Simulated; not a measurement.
{"formula": "AgAuAl", "space_group": "P-6m2", "property": "Mössbauer parameters", "of": {"nucleus": "197Au"}, "method": {"name": "r²SCAN", "program": "dft", "known_error": "Those of linear gold(I) were 11 to 38% too small, and those of square-planar gold(III) up to 1.9 mm/s off, most of all where the measured one is near zero."}, "notes": ["Spin–orbit coupling is left out, which can move the gradients at and beside Au. In our tests it moved some heavy elements' by next to nothing, and Bi's in Bi₂Se₃ by over half."], "structure": {"cell": {"a": 4.458, "c": 2.935}, "sites": [["Ag", "1a", 0, 0, 0], ["Au", "1d", "1/3", "2/3", 0.5], ["Al", "1f", "2/3", "1/3", 0.5]], "relaxed_in": "r²SCAN", "starting_structure": "a calculated one from the Alexandria database"}, "values": {"sites": {"Au": {"isomer_shift_mm_per_s": null, "quadrupole_splitting_mm_per_s": 0.45, "Vzz_1e21_V_per_m2": 4.24, "asymmetry": 0, "Vzz_axis": "along c"}}}, "ground_state": {"method": "r²SCAN", "program": "dft", "energy_above_hull_meV_per_atom": 110, "magnetic_order": "none"}, "notes_on_the_results": {"notes": ["The parameters are for atoms at rest. Velocities are for the γ ray of 77.3 keV. The splitting has the sign of eQVzz, for the ground level's tabulated quadrupole moment Q of +547 mb (Stone, IAEA, INDC(NDS)-0833, 2021).", "At Au the isomer shift comes out as +2.43 mm/s.", "By Löwdin's projections in the DFT code, Au's d orbitals hold 9.67 electrons, and dxy + dx²−y² − (dxz + dyz)/2 − dz² is −0.08, with z along the axis of Vzz. These counts move charge from anions to cations, so they compare only between sites with like neighbours, and to about 0.03 electron. A positive imbalance makes Vzz more positive, but uneven p orbitals, which aren't counted, often outweigh it.", "The isomer shift is against a source in Pt, from the density at the nucleus by a straight line that is fitted to the measured shifts of 12 sites. It misses those by nearly a fifth of their range, so the shift isn't given as a value."]}, "run_times": {"this_property": ["r²SCAN single point with electric field gradients (3 atoms, 23,750 k-points): 96 s on 4 vCPUs (Intel Xeon).", "r²SCAN single point with electric field gradients on a coarser k-mesh as a check (3 atoms, 9,072 k-points): 34 s on 4 vCPUs (Intel Xeon).", "r²SCAN single point (3 atoms, 4,950 k-points): 25 s on 4 vCPUs (Intel Xeon).", "Together these used 10 vCPU-minutes."]}}